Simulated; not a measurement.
{"formula": "InCrVCl6", "space_group": "P312", "property": "electric field gradients and quadrupole couplings", "method": {"name": "r²SCAN+U+rVV10 (U = 1 eV on Cr and 1 eV on V)", "program": "dft", "known_error": "In our tests on 74 crystals, none a known magnet or with a U, 83 quadrupole couplings lay typically 10% from the measured ones, but small ones can be far off, and in four salts with nearly degenerate d orbitals Fe's Mössbauer splittings were mostly 1.6 to 3 times too large."}, "notes": ["The gradients are for atoms at rest. Vzz is the tensor's principal value of largest size. A coupling is the size of eQVzz/h, for the isotope's tabulated quadrupole moment Q (Stone, IAEA, INDC(NDS)-0833, 2021).", "Spin–orbit coupling is left out, which can move the gradients at and beside In. In our tests it moved some heavy elements' by next to nothing, and Bi's in Bi₂Se₃ by over half.", "The gradients are those of the magnetic state, whose order, uneven filling of the orbitals or slight distortion can give a site a gradient or an asymmetry that the structure's symmetry forbids. Where it makes a site's atoms differ, the largest is given. An NQR line leaves out the hyperfine field of that order, which would split it.", "The remaining notes are on the crystal's structure and ground state.", "In our tests on five chlorides and bromides, the gap in r²SCAN with a U was up to 1.5 eV too narrow.", "r²SCAN+U+rVV10 can choose the wrong magnetic order, or give one to a crystal that really has none."], "caution": "Some of these results are doubtful; see the notes after them.", "values": {"sites": {"In": {"Vzz_1e21_V_per_m2": -3.27, "asymmetry": 0.0, "isotope": "115In", "quadrupole_coupling_size_MHz": 61.0, "highest_NQR_line_MHz": 10.2}, "Cr": {"Vzz_1e21_V_per_m2": 0.27, "asymmetry": 0.0, "isotope": "53Cr", "quadrupole_coupling_size_MHz": 0.978, "highest_NQR_line_MHz": 0.489}, "V": {"Vzz_1e21_V_per_m2": 0.57, "asymmetry": 0.0, "isotope": "51V", "quadrupole_coupling_size_MHz": 0.72, "highest_NQR_line_MHz": 0.154}, "Cl": {"Vzz_1e21_V_per_m2": -10.4, "asymmetry": 0.84, "Vzz_axis": "at 90° to its shortest bond (to Cr)", "isotope": "35Cl", "quadrupole_coupling_size_MHz": 20.5, "highest_NQR_line_MHz": 11.4}}}, "structure": {"cell": {"a": 6.261, "c": 6.93}, "sites": [["In", "1a", 0, 0, 0], ["Cr", "1d", "1/3", "2/3", 0.5], ["V", "1f", "2/3", "1/3", 0.5], ["Cl", "6l", 0.0132, 0.3692, 0.6968]], "relaxed_in": "r²SCAN+U+rVV10 (U = 1 eV on Cr and 1 eV on V)", "starting_structure": "a calculated one from the Alexandria database"}, "ground_state": {"method": "r²SCAN+U+rVV10", "program": "dft", "energy_above_hull_meV_per_atom": 43, "magnetic_order": "ferromagnetic", "kind_of_order_is_decided_in_this_method": false}, "notes_on_the_results": {"notes": ["By Löwdin's projections, Cl's p orbital along the axis of Vzz holds 1.94 electrons, and the two across it 1.76 each on average. These counts move charge from anions to cations, so they compare only between sites with like neighbours, and to about 0.03 electron. In our tests an imbalance of under 0.2 electron followed the gradient poorly.", "Where the asymmetry is near 1, Vzz's sign and axis say little.", "The remaining notes are on the crystal's structure and ground state.", "The magnetic order is undecided, since the lowest states are too close to rank with confidence.", "The gap depends on the order: in r²SCAN+U+rVV10 and on the same k-points, another state, with opposed spins and no net moment, has a gap that is 0.28 eV wider."]}, "run_times": {"this_property": ["r²SCAN+U+rVV10 single point with electric field gradients (9 atoms, 192 k-points, spin-polarised): 96 s on 4 vCPUs (Intel Xeon).", "r²SCAN+U+rVV10 single point (9 atoms, 192 k-points, spin-polarised): 93 s on 4 vCPUs (Intel Xeon).", "Together these used 13 vCPU-minutes."]}}